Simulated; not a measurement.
{"formula": "ScPt2Ga7", "space_group": "I4/mmm", "property": "relaxed structure and formation energy", "method": {"name": "r²SCAN", "program": "dft", "known_error": "On alloys and other crystals with few anions or none in our tests, it missed measured formation enthalpies by 0.05 eV per atom and volumes by 1.5% on average. Its competing phases and elements may have used any of our builds. Put on one zero, their energies agreed within 0.13 meV per atom in nine of ten, but about one magnetic run in fifty ended in another state."}, "notes": ["A learned potential took the relaxation's first steps, and DFT finished it. No distortion of lower symmetry was looked for, except any that an order of spins or orbitals brings, so the crystal may be unstable against one.", "The values with spin–orbit coupling rest on a further run, with no atom moved. All the others leave it out.", "The hull is built from a list of measured and predicted phases of these elements, in the same method. Most of those were relaxed by a learned potential and then loosely by DFT, which in a few left the potential's cell as it was.", "In our tests the cohesive energies of 22 transition metals missed by 0.4 eV per atom on average, and a compound carries its elements' errors in proportion.", "The states at the Fermi level are averaged over about 0.1 eV.", "A label such as Ga1 counts that element's sites, in the structure's order.", "The formation energy is relative to hcp Sc (ferromagnetic in r²SCAN, unlike the real metal; the moments lower that metal by about 40 meV per Sc atom), fcc Pt and α-Ga.", "Our list of phases has no other structure of this formula, so none was compared."], "values": {"formation_energy_eV_per_atom": -0.607, "energy_above_hull_meV_per_atom": 0, "cohesive_energy_eV_per_atom": 4.13, "band_gap_eV": 0.0, "states_at_fermi_level_per_eV_per_atom": 0.24, "unenhanced_sommerfeld_coefficient_mJ_per_K2_per_mol_of_atoms": 0.56, "density_g_per_cm3": 8.88, "volume_Å3_per_atom": 17.27, "magnetic_order": "none", "formation_energy_with_spin_orbit_eV_per_atom": -0.601, "band_gap_with_spin_orbit_eV": 0.0, "states_at_fermi_level_with_spin_orbit_per_eV_per_atom": 0.24, "dimensions_of_bonding": 3, "is_polar": false, "nearest_neighbours_Å": {"Pt–Ga": 2.51, "Ga–Ga": 2.88, "Sc–Ga": 2.88}, "neighbours": {"Sc": "12 Ga (8 at 2.88 and 4 at 2.97 Å) and 2 Pt at 3.36 Å", "Pt": "8 Ga (4 at 2.51 and 4 at 2.61 Å) and 1 Sc at 3.36 Å", "Ga1": "8 Ga at 2.88 Å and 4 Sc at 2.97 Å [cuboctahedron]", "Ga2": "4 Pt at 2.61 Å and 6 Ga (2 at 2.93 and 4 at 2.97 Å)", "Ga3": "2 Pt at 2.51 Å (113° apart), 2 Sc at 2.88 Å and 7 Ga (2 at 2.88, 1 at 2.93 and 4 at 2.97 Å)"}, "lowest_mixture_of_other_formulas": [{"formula": "Sc2Pt7Ga16", "space_group": "Cmmm", "share_of_atoms": 0.6, "formation_energy_eV_per_atom": -0.692, "structure_is_by_analogy": true}, {"formula": "ScGa3", "space_group": "Pm-3m", "share_of_atoms": 0.208, "formation_energy_eV_per_atom": -0.513, "structure_is_from": "the Materials Project"}, {"formula": "PtGa5", "space_group": "P2_1/m", "share_of_atoms": 0.192, "formation_energy_eV_per_atom": -0.323, "structure_is_from": "the Materials Project"}], "energy_above_that_mixture_meV_per_atom": -23}, "structure": {"cell": {"a": 4.195, "c": 19.628}, "sites": [["Sc", "2a", 0, 0, 0], ["Pt", "4e", 0, 0, 0.171], ["Ga", "2b", 0, 0, 0.5], ["Ga", "4d", 0, 0.5, 0.25], ["Ga", "8g", 0, 0.5, 0.1007]], "relaxed_in": "r²SCAN", "before_relaxation": {"source": "a guess, made by putting other elements into another crystal's structure, and relaxing or resizing it with learned potentials", "space_group": "I4/mmm", "cell": {"a": 4.226, "c": 19.42}, "sites": [["Sc", "2a", 0, 0, 0], ["Pt", "4e", 0, 0, 0.1707], ["Ga", "2b", 0, 0, 0.5], ["Ga", "4d", 0, 0.5, 0.25], ["Ga", "8g", 0, 0.5, 0.1011]]}}, "notes_on_the_results": {"notes": ["The relaxed crystal is itself among the listed phases, one built by analogy with a form of CePt₂In₇.", "No lower state came from starting with parallel or opposed spins."]}, "run_times": {"relaxation_and_ground_state": ["The learned potential PET-MAD, first guess at the structure, which DFT may not use (10 atoms): 12 s on 4 vCPUs (AMD EPYC).", "r²SCAN single point, 8 runs: from 7 s (10 atoms, 64 k-points, spin-polarised) to 27 s (20 atoms, 100 k-points, spin-polarised, light settings) on 4 vCPUs (AMD EPYC), summing to 1.7 min.", "r²SCAN single point, 2 runs (20 atoms, 100 k-points, spin-polarised, light settings): 15 to 19 s each on 16 vCPUs (AMD EPYC).", "r²SCAN relaxation (10 atoms, 243 k-points, 5 steps): 7 s on 16 vCPUs (AMD EPYC).", "r²SCAN single point with band energies (10 atoms, 256 k-points, bands at 157 k-points): 10 s on 16 vCPUs (AMD EPYC).", "r²SCAN single point with density of states (10 atoms, 147 k-points, 1,176-point k-mesh for the density of states): 14 s on 4 vCPUs (AMD EPYC).", "r²SCAN+SOC single point with density of states (10 atoms, 147 k-points, 1,176-point k-mesh for the density of states): 18 s on 16 vCPUs (AMD EPYC).", "Together these used 27 vCPU-minutes."]}}